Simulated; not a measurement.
{"formula": "NaSmP2S6", "space_group": "P2_1/c", "property": "relaxed structure and ground state", "method": {"name": "BEEF-vdW", "program": "VASP 6.6.1", "in_general": "The crystal is relaxed with density functional theory in VASP, a plane-wave PAW code, using BEEF-vdW, a nonlocal van der Waals functional that was trained on molecules, solids and surfaces, with spin. DFT starts from a learned potential's guess (PET-MAD or PET-OMat) where that lies near the starting structure, and from the starting structure too where the guess goes far. A few collinear magnetic orders are tried wherever a moment survives, and the relaxation keeps the starting symmetry unless such an order lowers it. All this is at 0 K, for perfectly ordered crystals, without zero-point energy, spin–orbit coupling or a Hubbard U. VASP gives the energies, forces and stresses, and our own optimiser moves the atoms and the cell, with the stress corrected for the finite cutoff.", "caveats": ["Sm's empty 4f level may really lie below the conduction band, and narrow the gap.", "Holding 4f in the core can leave false steps in formation energy against La and Lu, which keep it in the valence. We haven't measured them in BEEF-vdW. A frozen 4f shell overstates the lanthanides' contraction. In our r²SCAN tests against measured cells, insulators' volumes were typically 2% too large with Pr or Nd and 1 to 2% too small with Dy to Tm, against 0.5% too large with Y, La or Lu.", "Our PAW files hold the 4f electrons of Sm in the core, as those of a trivalent ion, so its 4f moments and levels are left out unless a method treats that shell by name."]}, "notes": ["Sm is calculated as trivalent, with its 4f electrons held in the core, so their moment and levels are left out."], "values": {"volume_Å3_per_atom": 23.0, "density_g_per_cm3": 3.09, "formation_energy_eV_per_atom": -0.956, "band_gap_eV": 2.83, "least_direct_gap_eV": 2.88, "magnetic_order_without_4f_moments": "none"}, "structure": {"cell": {"a": 11.924, "b": 7.402, "c": 11.189, "beta": 111.36}, "sites": [["Na", "4e", 0.1456, 0.1118, 0.3749], ["Sm", "4e", 0.3526, 0.6128, 0.5923], ["P", "4e", 0.1932, 0.6138, 0.2423], ["P", "4e", 0.3241, 0.1041, 0.7463], ["S", "4e", 0.0843, 0.5047, 0.3223], ["S", "4e", 0.128, 0.7008, 0.0584], ["S", "4e", 0.2217, 0.201, 0.1302], ["S", "4e", 0.3051, 0.69, 0.8512], ["S", "4e", 0.4056, 0.1859, 0.9328], ["S", "4e", 0.4486, 0.5175, 0.1848]], "relaxed_in": "BEEF-vdW", "starting_structure": "a measured one from the Crystallography Open Database", "before_relaxation": {"space_group": "P2_1/c", "cell": {"a": 11.579, "b": 7.299, "c": 11.072, "beta": 111.3}, "sites": [["Na", "4e", 0.1397, 0.109, 0.3791], ["Sm", "4e", 0.3461, 0.6099, 0.5906], ["P", "4e", 0.1927, 0.6145, 0.2493], ["P", "4e", 0.3232, 0.1036, 0.7495], ["S", "4e", 0.0879, 0.5068, 0.3385], ["S", "4e", 0.1191, 0.7004, 0.0651], ["S", "4e", 0.216, 0.2029, 0.1333], ["S", "4e", 0.307, 0.6853, 0.8547], ["S", "4e", 0.407, 0.1877, 0.9356], ["S", "4e", 0.4491, 0.5197, 0.1857]]}}, "measured": ["Measured at an unlisted temperature: a = 11.579 Å, b = 7.299 Å, c = 11.072 Å and β = 111.30° (Goh et al., Journal of Solid State Chemistry 160, 195, 2001; COD 1526110). The relaxed volume is 5.5% larger. In the measured cell, the relaxed fractional coordinates put every atom within 0.17 Å of its measured place."], "notes_on_the_results": {"notes": ["Relaxed NaSmP₂S₆: space group P2_1/c, 40 atoms in the primitive cell, 23.00 Å³ per atom, 3.09 g/cm³", "Neighbours: Na has 7 S at 2.93 to 3.29 Å [1 more S at 3.66 Å]. Sm has 9 S (8 at 2.91 to 3.20 and 1 at 3.60 Å). P1 and P2 have 3 S at 2.00 to 2.06 Å and 1 P at 2.23 Å. S1 has 1 P at 2.00 Å, 2 Na at 2.93 and 3.00 Å and 1 Sm at 3.60 Å. S2 has 1 P at 2.02 Å, 1 Sm at 2.91 Å and 1 Na at 3.15 Å. S3 has 1 P at 2.03 Å, 1 Sm at 2.91 Å and 2 Na at 3.00 and 3.25 Å. S4 and S5 have 1 P at 2.05 Å, 2 Sm at 2.94 to 3.20 Å and 1 Na at 3.01 to 3.29 Å. S6 has 1 P at 2.06 Å and 2 Sm at 2.91 and 3.00 Å. The shortest Sm–P distance is 3.58 Å and Na–P 3.64 Å.", "Formation energy: −0.956 eV per atom, from bcc Na (space group Im-3m), rhombohedral Sm (space group R-3m), black P (space group Cmce; measured enthalpies usually start from red P or else from white P, which lies higher) and orthorhombic S₈ (space group Fddd).", "Holding 4f in the core can leave false steps in formation energy against La and Lu, which keep it in the valence. We haven't measured them in BEEF-vdW. A frozen 4f shell overstates the lanthanides' contraction. In our r²SCAN tests against measured cells, insulators' volumes were typically 2% too large with Pr or Nd and 1 to 2% too small with Dy to Tm, against 0.5% too large with Y, La or Lu. Sm's empty 4f level may really lie below the conduction band, and narrow the gap.", "Magnetism: no moments survive from a start with parallel spins. Sm's 4f moment is left out, since its 4f electrons are held in the core.", "Band gap (BEEF-vdW): 2.83 eV, indirect, from a point near k = (0.32, 0.25, −0.37) to a point near k = (0.03, 0, 0.37). At their nearest, the two edges' k-points lie 0.29 Å⁻¹ apart. The least direct gap is 2.88 eV, at the zone-boundary point k = (0.5, 0, 0). Here k is in the reciprocal axes of the conventional cell."]}, "run_times": {"this_calculation": ["The learned potential PET-OMat, first guess at the structure, which DFT may not use (40 atoms): 16 s on 4 vCPUs (AMD EPYC).", "VASP, BEEF-vdW single point, 2 runs (40 atoms): 3.5 min (9 k-points, spin-polarised, light settings) and 3.9 min (24 k-points) on 32 vCPUs.", "The learned potential PET-OMat, finite-difference Hessian to precondition DFT's relaxation (40 atoms): 13 s on 4 vCPUs (AMD EPYC).", "VASP, BEEF-vdW relaxation (40 atoms, 9 k-points, 5 steps): 9.1 min on 32 vCPUs (AMD EPYC).", "VASP, BEEF-vdW single point with band energies (40 atoms, 12 k-points, bands at 121 k-points): 14 min on 32 vCPUs (AMD EPYC).", "Together these used 16 vCPU-hours."]}}